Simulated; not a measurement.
{"formula": "K2CuF4", "space_group": "I4/mmm", "property": "magnetic ground state among collinear orders", "method": {"name": "r²SCAN+U (U = 3 eV on Cu)", "program": "dft", "known_error": "It can choose the wrong order, or give one to a crystal that really has none, and on three antiferromagnets of divalent Cu in our tests, r²SCAN with a U made the strongest coupling 1.3 to 1.9 times the measured one. Its competing phases and elements may have used one too. Put on one zero, their energies agreed within 0.13 meV per atom in nine of ten, but about one magnetic run in fifty ended in another state."}, "notes": ["The moments are spins alone, and a site's is that within a sphere whose radius is about 0.4 of its atom's shortest bond.", "A label such as F2 counts that element's sites, in the structure's order.", "A measured crystal that otherwise matches it is reported with a distortion to a lower symmetry, which the calculated one lacks.", "A real form can lie above another if it is made at high pressure or temperature. DFT can also misrank two forms, as r²SCAN puts rutile above anatase, and hcp Co above bcc.", "In our tests on five chlorides and bromides, the gap in r²SCAN with a U was up to 1.5 eV too narrow. We have tested no fluoride, whose gap may be several eV too narrow."], "caution": "Some of these results are doubtful; see the notes after them.", "structure": {"cell": {"a": 4.137, "c": 12.584}, "sites": [["K", "4e", 0, 0, 0.3593], ["Cu", "2a", 0, 0, 0], ["F", "4c", 0, 0.5, 0], ["F", "4e", 0, 0, 0.1517]], "relaxed_in": "r²SCAN+U (U = 3 eV on Cu)", "starting_structure": "a calculated one from the Materials Project"}, "values": {"magnetic_order": "antiferromagnetic", "kind_of_order_is_decided_in_this_method": true, "net_moment_μB_per_formula_unit": 0.0, "site_moments_μB": {"Cu": [0.8, -0.8], "F2": [0.05, -0.05]}, "list_of_orders": [{"order": "the ground state's order (spins opposed in all of the Cu–Cu pairs at 4.14 Å and half at 6.94 Å)", "energy_meV_per_magnetic_atom": -4.6}, {"order": "spins opposed in half of the Cu–Cu pairs at 4.14 Å and half at 6.94 Å", "energy_meV_per_magnetic_atom": -3.4}, {"order": "parallel spins", "energy_meV_per_magnetic_atom": 0}, {"order": "spins opposed in none of the Cu–Cu pairs at 4.14 Å and all at 6.94 Å", "energy_meV_per_magnetic_atom": 0.0}]}, "measured": ["The measured magnetic order is ferromagnetic, at low temperature, for the crystal whose published structure has space group Cmce (quoted by McLain et al., arXiv:cond-mat/0509194, 2005).", "A real order can be non-collinear, or repeat over a longer distance than any of the few arrangements that are calculated."], "ground_state": {"method": "r²SCAN+U", "program": "dft", "energy_above_hull_meV_per_atom": 10}, "notes_on_the_results": {"notes": ["By their coarse meshes of k-points, the list's energies can be several meV off.", "The crystal lies 10 meV per atom above another structure of this formula, a measured one (COD 1535261) in space group Cmce.", "Spins are opposed in all of the Cu–Cu pairs at 4.14 Å and in none at 5.85 Å. The spins form alternating (110) layers, 2.9 Å apart. The pairs that F bridges at over 140° are Cu–F–Cu at 4.14 Å (180°), all opposed.", "This is the lowest state found from five collinear starts. The list's distances and energies, per Cu, are from rougher runs with fewer k-points, on the structure relaxed from parallel spins. With the full k-points, and relaxed only where that promised a gain, this state lies 4.6 meV per Cu below parallel spins. Relaxing this order promised next to no gain, so its structure is the one to which the parallel start relaxed. The list leaves out the state without moments, which lies at +855.", "The electrons with a U may settle in several states, and this is the lowest that a search found in this cell."]}}